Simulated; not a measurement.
{"material": "amorphous SiO₂/largely crystalline HfO₂ with an oxide layer of 50% Gd and 50% Sc, at 3.6×10¹⁴ cations/cm²", "family": "thinner and thicker dipole layers between amorphous silica and largely crystalline hafnia", "design": {"dopant": "Gd", "codopant": "Sc", "share": 50, "cations": 4}, "added_cations_1e14_per_cm2": {"Gd": 1.81, "Sc": 1.81}, "method": "Learned potentials made this structure. NEP89 quenched the two films, and PET-MAD relaxed them, and then, with every mass set to 25 u, melted the middle of the stack at 5000 K, held it at 3200 K for 4.5 ps, cooled it to 1400 K in 9 ps and then to 100 K, and relaxed it. r²SCAN in VASP at 420 eV (PAW, Γ point, dipole correction) then relaxed it for up to 12 steps, towards 0.12 eV/Å. Atoms tagged 0 stayed where the potentials put them, and those tagged 2 moved as one body. A threshold shift is the vacuum step of a blank, which is the same stack with a layer of HfO₂, less this stack's. The learned potential is poor for open 4f shells, so it melted Y in place of Gd, and only the DFT relaxation tells the two apart. There Gd is trivalent, with its 4f electrons held in the core, so their levels are left out of the gap. Our DFT code has no PAW file of Eu, Gd or Yb with 4f in the core, so VASP calculated these cells. The undoped ones are our DFT code's. The blank's layer has as many cations as this one. What HSE06 adds to the blank is taken from a blank with eight. No cell was tested for whether bonds still join the silica to the hafnia.", "check_against_measurements": "At this dose the method failed its check. With La, Al and Y, mean shifts from the blank were 0.165 V off, where predicting no shift gives 0.166, though the three came out in the measured order. From the stack with no layer, which wasn't the check's zero, they were 0.05 V off. The measured values were interpolated or scaled from other doses, and the other elements and quantities are unchecked at this one. Measured with Gd alone, in other stacks: about −0.35 V from a cap of unknown dose, though +0.11 V without the gate's silicon overlayer (Caraveo-Frescas et al., Applied Physics Letters, 2012). Measured with Sc alone, in other stacks: −0.05 V for a whole film of its oxide, with fixed charge taken out (Adachi et al., ECS Transactions 11(4), 157, 2007).", "limits": "There is no silicon channel, gate metal or fixed charge, and the layer was put at the interface by hand. The potentials have no explicit long-range electrostatics. PET-MAD's energies favour large dipoles more than r²SCAN's do, so it probably exaggerates differences between layers. The slab's free faces can set its gap. The melt's height is fixed by an assumed volume for each oxide, which the added thickness mostly repeats.", "note": "This is one small glass. Its step scatters from glass to glass by 0.6 to 1.2 V, depending on the layer, so only the mean of many is a prediction. A state's shares are of its weight inside VASP's PAW spheres, and another division would give other shares.", "zero_of_the_shifts": "The blank only adds HfO₂ to HfO₂, which should shift nothing, yet its vacuum step lies 0.21 ± 0.05 V from that of the stack with no layer, for an unknown cause. So the zero of these shifts is unsure by about that much, and those from the blank were mostly more negative than the measured ones. This layer's mean shift is negative from the blank and positive from the stack with no layer, so the calculation doesn't show which way it moves a threshold.", "threshold_shift_of_all_cells_V": {"mean": -0.132, "standard_error": 0.083, "cells": 128, "mean_from_the_stack_with_no_layer": 0.081}, "r2SCAN": {"vacuum_step_hafnia_less_silica_eV": -1.282, "slab_gap_eV": 4.357, "highest_filled_state_shares": {"Si": 0.01, "O": 0.95, "Hf": 0.02, "Gd": 0.02, "Sc": 0.0}, "lowest_empty_state_shares": {"Si": 0.0, "O": 0.14, "Hf": 0.81, "Gd": 0.01, "Sc": 0.04}, "threshold_shift_V": -0.654, "largest_force_left_eV_per_angstrom": 0.222, "dopants": {"Gd": {"effective_coordination_number": 5.96, "oxygen_bond_angstrom": 2.308, "share_of_its_oxygens_on_Si": 0.64, "share_of_its_oxygens_on_Hf": 0.55}, "Sc": {"effective_coordination_number": 4.64, "oxygen_bond_angstrom": 2.063, "share_of_its_oxygens_on_Si": 0.5, "share_of_its_oxygens_on_Hf": 0.62}}, "Si_O_Si_bridges": 42, "oxygens_on_one_Si": 11, "O_O_bonds": 0}, "structure_from_the_learned_potentials": {"cell_angstrom": [10.5, 10.5, 28.0], "elements": "Si O O O O Si Si O O O Si O Si O O Si Si O Si Si O O O O O O O Si O O Si O O O O O O O Si O Si Si O O Si O Si O O O O Si O O O O Si O O O Si O O Si O O Si O O Si Si Si O Hf Hf O O O O O O O O Hf O Hf O O O O O Hf O Hf O Hf O O O O O Hf Hf O O Hf Hf O O O O O Hf Hf O O O O Hf Hf O O O O Hf Hf O O O O Hf Hf O O Hf Hf O Hf Hf O O O Hf O O O O O O Gd Sc Gd O Sc", "tags": "0000010110110111001010101011001011000011011001010110110111100001101001002212221211111122212121211221211122121112221111221221121112222221122122111111111111", "positions_angstrom": [[2.89, 8.423, 5.915], [7.888, 6.806, 6.264], [8.286, 2.009, 7.242], [9.665, 8.575, 5.767], [4.387, 8.602, 5.34], [8.169, 5.223, 12.295], [6.776, 9.222, 8.797], [4.03, 3.148, 10.057], [1.149, 4.51, 13.622], [8.072, 8.752, 7.933], [0.236, 10.083, 12.718], [8.852, 4.076, 13.2], [1.938, 3.24, 6.982], [7.478, 0.237, 9.226], [8.493, 7.124, 14.909], [7.683, 5.771, 9.416], [1.843, 8.073, 8.456], [3.144, 2.26, 6.503], [8.598, 7.803, 13.431], [1.388, 6.0, 6.457], [6.294, 2.112, 10.622], [4.971, 0.527, 5.75], [1.474, 6.76, 12.205], [1.742, 9.541, 5.558], [7.96, 4.907, 10.717], [8.966, 5.626, 8.452], [7.08, 8.314, 12.866], [6.422, 9.553, 11.957], [0.643, 9.047, 7.915], [0.4, 2.81, 6.678], [10.42, 1.457, 10.334], [2.182, 4.626, 6.22], [1.622, 9.309, 12.441], [5.195, 10.104, 12.896], [7.006, 9.18, 5.505], [5.868, 2.868, 6.194], [1.496, 6.551, 7.989], [10.315, 5.756, 6.16], [2.295, 8.063, 11.644], [6.63, 6.859, 9.196], [8.16, 8.385, 6.339], [7.614, 1.156, 10.551], [7.536, 0.233, 11.885], [10.125, 0.452, 6.288], [8.85, 5.644, 6.828], [1.323, 2.228, 10.697], [0.329, 9.528, 6.378], [2.029, 8.228, 10.03], [4.987, 1.571, 8.254], [8.946, 2.11, 10.663], [3.827, 7.839, 11.969], [9.874, 1.693, 7.259], [10.368, 0.115, 11.222], [2.976, 10.247, 14.591], [2.157, 7.042, 5.48], [6.16, 9.048, 10.403], [4.593, 10.102, 14.457], [2.188, 4.588, 11.083], [9.62, 9.044, 13.304], [5.635, 9.435, 7.67], [4.702, 1.822, 6.661], [6.578, 3.609, 8.556], [3.113, 8.473, 7.532], [2.059, 5.302, 12.536], [10.484, 6.062, 16.965], [1.97, 3.516, 8.567], [2.396, 3.343, 10.106], [10.328, 1.296, 8.744], [8.047, 4.34, 6.364], [5.422, 2.641, 9.395], [7.188, 3.207, 7.086], [5.518, 9.542, 6.057], [3.512, 2.108, 20.832], [0.012, 0.638, 22.225], [1.678, 7.282, 17.414], [7.008, 2.108, 20.837], [5.257, 4.596, 22.602], [5.263, 7.037, 22.653], [7.209, 0.927, 16.939], [5.264, 9.845, 22.598], [2.516, 0.45, 17.399], [7.271, 6.074, 16.946], [7.095, 8.597, 17.032], [3.609, 9.741, 18.532], [0.338, 0.826, 13.804], [0.032, 4.877, 18.624], [0.009, 4.636, 20.645], [0.006, 7.359, 20.84], [0.017, 9.887, 20.641], [10.405, 0.886, 16.894], [1.764, 9.842, 22.596], [5.43, 7.36, 16.744], [3.509, 4.637, 20.647], [3.441, 4.583, 18.391], [0.01, 2.111, 20.839], [6.873, 4.83, 18.522], [1.71, 8.857, 18.997], [3.51, 7.357, 20.842], [8.758, 4.596, 22.601], [8.76, 5.997, 18.854], [7.014, 7.355, 20.834], [1.632, 0.772, 15.632], [8.833, 7.357, 17.259], [1.735, 6.099, 18.967], [1.764, 1.784, 22.649], [3.513, 0.638, 22.224], [5.377, 2.006, 16.97], [8.756, 7.04, 22.66], [5.371, 8.687, 19.002], [8.844, 8.69, 18.915], [8.884, 3.444, 18.83], [3.516, 9.882, 20.642], [7.01, 5.889, 22.229], [8.758, 3.226, 21.127], [5.242, 3.439, 18.986], [3.522, 8.174, 17.202], [3.922, 3.399, 16.707], [9.304, 3.31, 15.733], [7.009, 0.64, 22.228], [8.76, 8.476, 21.125], [5.162, 0.627, 18.409], [1.758, 4.592, 22.601], [8.764, 9.848, 22.593], [5.101, 5.908, 18.278], [8.76, 2.098, 17.287], [1.759, 8.473, 21.125], [0.081, 8.613, 16.986], [8.782, 0.677, 18.86], [2.665, 5.627, 16.636], [5.258, 1.789, 22.655], [5.259, 3.228, 21.127], [5.263, 8.474, 21.126], [1.754, 7.034, 22.655], [7.01, 9.885, 20.644], [0.005, 5.888, 22.23], [7.014, 10.021, 18.48], [1.675, 3.542, 18.911], [1.761, 3.226, 21.125], [3.507, 5.887, 22.232], [1.697, 2.663, 15.275], [8.758, 1.788, 22.654], [7.011, 4.633, 20.646], [10.423, 10.018, 18.474], [6.895, 3.473, 16.91], [5.088, 0.913, 15.324], [5.047, 8.61, 15.01], [3.467, 5.286, 13.383], [6.745, 5.431, 13.044], [5.36, 5.945, 15.345], [5.097, 6.898, 13.386], [2.883, 4.34, 15.168], [7.498, 4.897, 15.12], [8.993, 6.633, 12.359], [10.396, 3.034, 14.106]]}, "structure_after_r2SCAN": {"cell_angstrom": [10.5, 10.5, 28.0], "elements": "Si O O O O Si Si O O O Si O Si O O Si Si O Si Si O O O O O O O Si O O Si O O O O O O O Si O Si Si O O Si O Si O O O O Si O O O O Si O O O Si O O Si O O Si O O Si Si Si O Hf Hf O O O O O O O O Hf O Hf O O O O O Hf O Hf O Hf O O O O O Hf Hf O O Hf Hf O O O O O Hf Hf O O O O Hf Hf O O O O Hf Hf O O O O Hf Hf O O Hf Hf O Hf Hf O O O Hf O O O O O O Gd Sc Gd O Sc", "tags": "0000010110110111001010101011001011000011011001010110110111100001101001002212221211111122212121211221211122121112221111221221121112222221122122111111111111", "positions_angstrom": [[2.89, 8.423, 5.915], [7.888, 6.806, 6.264], [8.286, 2.009, 7.242], [9.665, 8.575, 5.767], [4.387, 8.602, 5.34], [8.482, 4.897, 12.082], [6.776, 9.222, 8.797], [4.021, 3.102, 10.094], [1.428, 4.386, 13.636], [8.072, 8.752, 7.933], [0.41, 9.872, 12.562], [9.227, 3.823, 13.032], [1.938, 3.24, 6.982], [7.413, 0.237, 9.218], [8.748, 6.77, 14.645], [7.653, 5.345, 9.388], [1.843, 8.073, 8.456], [3.144, 2.26, 6.503], [8.841, 7.508, 13.199], [1.388, 6.0, 6.457], [6.33, 2.088, 10.632], [4.971, 0.527, 5.75], [1.646, 6.706, 12.312], [1.742, 9.541, 5.558], [8.282, 4.442, 10.552], [8.966, 5.626, 8.452], [7.327, 8.07, 12.689], [6.577, 9.304, 11.877], [0.643, 9.047, 7.915], [0.4, 2.81, 6.678], [10.469, 1.332, 10.329], [2.182, 4.626, 6.22], [1.868, 9.246, 12.323], [5.311, 9.768, 12.78], [7.006, 9.18, 5.505], [5.868, 2.868, 6.194], [1.496, 6.551, 7.989], [10.315, 5.756, 6.16], [2.472, 7.934, 11.59], [6.467, 6.305, 9.447], [8.16, 8.385, 6.339], [7.625, 1.086, 10.574], [7.573, 0.081, 11.842], [10.125, 0.452, 6.288], [8.85, 5.644, 6.828], [1.36, 2.13, 10.7], [0.329, 9.528, 6.378], [2.062, 8.131, 10.019], [4.987, 1.571, 8.254], [9.005, 1.933, 10.747], [4.006, 7.621, 11.785], [9.874, 1.693, 7.259], [10.488, -0.084, 11.086], [3.137, 9.738, 14.557], [2.157, 7.042, 5.48], [6.297, 8.823, 10.323], [4.751, 9.688, 14.339], [2.053, 4.567, 10.981], [9.854, 8.762, 13.108], [5.635, 9.435, 7.67], [4.702, 1.822, 6.661], [6.578, 3.609, 8.556], [3.113, 8.473, 7.532], [2.192, 5.201, 12.463], [10.731, 5.621, 16.622], [1.97, 3.516, 8.567], [2.38, 3.29, 10.092], [10.328, 1.296, 8.744], [8.047, 4.34, 6.364], [5.417, 2.613, 9.426], [7.188, 3.207, 7.086], [5.518, 9.542, 6.057], [3.766, 1.565, 20.424], [0.265, 0.094, 21.817], [1.896, 6.802, 17.078], [7.261, 1.564, 20.428], [5.51, 4.052, 22.194], [5.516, 6.493, 22.244], [7.391, 0.491, 16.66], [5.517, 9.301, 22.19], [2.366, -0.094, 17.322], [7.464, 5.68, 16.646], [7.35, 8.161, 16.675], [3.803, 9.241, 18.171], [0.517, 0.597, 13.651], [0.27, 4.353, 18.218], [0.262, 4.092, 20.236], [0.26, 6.816, 20.431], [0.27, 9.343, 20.232], [10.545, 0.437, 16.457], [2.018, 9.298, 22.188], [5.663, 6.92, 16.489], [3.763, 4.093, 20.238], [3.657, 4.133, 18.052], [0.263, 1.567, 20.43], [7.127, 4.38, 18.178], [1.948, 8.255, 18.647], [3.763, 6.813, 20.434], [9.011, 4.052, 22.192], [9.012, 5.469, 18.458], [7.268, 6.811, 20.425], [1.825, 0.435, 15.412], [9.088, 6.921, 16.916], [1.961, 5.557, 18.6], [2.017, 1.24, 22.24], [3.766, 0.094, 21.815], [5.63, 1.616, 16.781], [9.009, 6.496, 22.251], [5.603, 8.162, 18.584], [9.095, 8.201, 18.546], [9.127, 2.924, 18.516], [3.769, 9.338, 20.233], [7.264, 5.346, 21.821], [9.012, 2.682, 20.719], [5.52, 2.898, 18.609], [3.73, 7.71, 16.849], [4.203, 2.981, 16.408], [9.65, 3.01, 15.613], [7.262, 0.096, 21.819], [9.013, 7.932, 20.716], [5.316, 0.103, 18.049], [2.011, 4.048, 22.192], [9.017, 9.305, 22.184], [5.34, 5.408, 17.98], [8.972, 1.62, 16.978], [2.013, 7.929, 20.716], [0.33, 8.171, 16.627], [9.065, 0.171, 18.472], [2.94, 5.19, 16.335], [5.511, 1.245, 22.246], [5.512, 2.684, 20.719], [5.516, 7.93, 20.717], [2.007, 6.49, 22.246], [7.264, 9.342, 20.236], [0.259, 5.344, 21.822], [7.273, 9.53, 18.118], [1.923, 3.018, 18.505], [2.014, 2.682, 20.716], [3.76, 5.344, 21.824], [2.062, 2.3, 15.009], [9.011, 1.244, 22.246], [7.264, 4.089, 20.237], [10.77, 9.586, 18.066], [7.174, 3.03, 16.588], [5.204, 0.532, 15.15], [5.302, 8.209, 14.806], [3.712, 5.016, 13.034], [7.028, 5.045, 12.796], [5.516, 5.506, 15.058], [5.376, 6.55, 13.078], [3.305, 3.997, 14.852], [7.752, 4.469, 14.854], [9.194, 6.369, 12.078], [10.754, 2.805, 13.994]]}, "run_times": ["melt and quench of 2 cells with the learned potential PET-MAD, 64 runs (154 atoms): 2,725 to 5,747 s each on 4 vCPUs (AMD EPYC, Intel Xeon).", "r²SCAN relaxation in VASP, 128 runs (154 atoms): 889 to 4,118 s each on 16 vCPUs (AMD EPYC, Intel Xeon).", "HSE06 single point in VASP, 4 runs (154 atoms): 1,072 to 1,148 s each on 16 vCPUs (AMD EPYC, Intel Xeon)."]}